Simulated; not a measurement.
{"formula": "NaMo2O2Cl6", "space_group": "C2/m", "property": "Bader charges", "method": {"name": "r²SCAN+U+rVV10 (U = 2.7 eV on Mo), with Bader's analysis of the density", "program": "our DFT code", "known_error": "In our tests on over 100 crystals, our DFT code's and VASP's mean charges of an element differed by 0.01 e in the median, and by about 0.3 e at most, in perchlorates, where our DFT code's match a calculation with all the electrons."}, "notes": ["Sites are numbered by element in the order of the structure's list, and are given only where an element's atoms differ by 0.05 e or more.", "A Bader charge is not an oxidation state: in a salt it's usually smaller, and in an alloy it also counts how the atoms share the space.", "Our own script averages the atoms' charges, and gives any maximum of the density on a bond between two like atoms of a non-metal or metalloid to those atoms.", "Electrons between the atoms, as in an electride, count as an atom's unless the density has a maximum there.", "The remaining notes are on the crystal's structure and ground state.", "The crystal's structure is within 0.1 Å of space group Immm.", "r²SCAN+U+rVV10 can choose the wrong magnetic order, or give one to a crystal that really has none."], "caution": "The crystal's structure or ground state is in some doubt; see the notes after the results.", "structure": {"cell": {"a": 15.716, "b": 3.751, "c": 10.499, "beta": 131.41}, "sites": [["Na", "2a", 0, 0, 0], ["Mo", "4i", 0.4988, 0, 0.6748], ["O", "4i", 0.0008, 0, 0.3297], ["Cl", "4i", 0.3578, 0, 0.6943], ["Cl", "4i", 0.358, 0, 0.3575], ["Cl", "4i", 0.3626, 0, 0.0245]], "relaxed_in": "r²SCAN+U+rVV10 (U = 2.7 eV on Mo)", "starting_structure": "a calculated one, made by putting other elements into a structure from the Materials Project or the Crystallography Open Database and relaxing it with the learned potential PET-OMat"}, "values": {"mean_charges_e": {"Na": 0.9, "Mo": 2.27, "O": -1.01, "Cl": -0.57}, "charges_of_unlike_sites_e": {"Cl1": -0.57, "Cl2": -0.54, "Cl3": -0.59}, "mean_basin_volumes_Å3": {"Na": 10.0, "Mo": 11.3, "O": 13.7, "Cl": 28.7}}, "ground_state": {"method": "r²SCAN+U+rVV10", "program": "our DFT code", "energy_above_hull_meV_per_atom": 24, "magnetic_order": "antiferromagnetic"}, "notes_on_the_results": {"notes": ["The remaining notes are on the crystal's structure and ground state.", "The ground state's Fermi level lies about 0.6 eV above a gap of about 0.4 eV, with 2 electrons between them for every 22 atoms.", "A U works against bonds between atoms of Mo or W, and favours moments in their place. In this crystal, atoms of Mo or W have moments, and their polyhedra share edges or faces. Not all such neighbours really bond. But if these do, their moments, their couplings and the gap may be false, and a form with shorter bonds may be more stable. An oxide may also seem much more stable than it is: of 36 with such moments, the U lowered the energy above the hull in 28, and by over 100 meV per atom in 11.", "The crystal comes out as a metal with its U, which suits insulators: a U favours moments, and an order of charges or orbitals that would open a gap can be missed."]}, "run_times": {"this_property": ["Our DFT code, r²SCAN+U+rVV10 single point with Bader charges (22 atoms, 225 k-points, spin-polarised): 2.0 min on 16 vCPUs (Intel Xeon)."]}}